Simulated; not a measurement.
{"formula": "RhPd2Bi", "space_group": "P4/mmm", "property": "relaxed structure and formation energy", "method": {"name": "r²SCAN", "program": "dft", "known_error": "On compounds other than oxides and halides in our tests, it missed measured formation enthalpies by 0.06 eV per atom and volumes by 1.6% on average. Its competing phases and elements may have used any of our builds. Put on one zero, their energies agreed within 0.13 meV per atom in nine of ten, but about one magnetic run in fifty ended in another state."}, "notes": ["A learned potential took the relaxation's first steps, and DFT finished it. No distortion of lower symmetry was looked for, except any that an order of spins or orbitals brings, so the crystal may be unstable against one.", "The values with spin–orbit coupling rest on a further run, with no atom moved. All the others leave it out. In our tests on four compounds of Pb, formation energies lay 0.12 eV per atom below measured enthalpies on average without the coupling, and 0.03 below with it.", "The hull is built from a list of measured and predicted phases of these elements, in the same method. Most of those were relaxed by a learned potential and then loosely by DFT, which in a few left the potential's cell as it was.", "In our tests the cohesive energies of 22 transition metals missed by 0.4 eV per atom on average, and a compound carries its elements' errors in proportion.", "Without spin–orbit coupling, which lowers free atoms of Tl, Pb, Bi and Po, the cohesive energy is too high.", "The states at the Fermi level are averaged over about 0.1 eV.", "The formation energy is relative to fcc Rh, fcc Pd (ferromagnetic in r²SCAN, unlike the real metal; the moments lower that metal by about 10 meV per Pd atom) and rhombohedral Bi.", "Our list of phases has no other structure of this formula, so none was compared."], "values": {"formation_energy_eV_per_atom": -0.131, "energy_above_hull_meV_per_atom": 68, "cohesive_energy_eV_per_atom": 4.11, "band_gap_eV": 0.0, "states_at_fermi_level_per_eV_per_atom": 0.34, "unenhanced_sommerfeld_coefficient_mJ_per_K2_per_mol_of_atoms": 0.8, "density_g_per_cm3": 13.01, "volume_Å3_per_atom": 16.75, "magnetic_order": "none", "formation_energy_with_spin_orbit_eV_per_atom": -0.071, "band_gap_with_spin_orbit_eV": 0.0, "states_at_fermi_level_with_spin_orbit_per_eV_per_atom": 0.38, "dimensions_of_bonding": 3, "is_polar": false, "nearest_neighbours_Å": {"Pd–Pd": 2.83, "Rh–Bi": 2.83}, "neighbours": {"Rh": "4 Bi at 2.83 Å and 8 Pd at 2.89 Å [cuboctahedron]", "Pd": "4 Pd at 2.83 Å, 4 Rh at 2.89 Å and 4 Bi at 2.89 Å [cuboctahedron]", "Bi": "4 Rh at 2.83 Å and 8 Pd at 2.89 Å [cuboctahedron]"}, "lowest_mixture_of_other_formulas": [{"formula": "Pd5Bi2", "space_group": "C2/m", "share_of_atoms": 0.583, "formation_energy_eV_per_atom": -0.256, "structure_is_from": "the Materials Project"}, {"formula": "Rh", "share_of_atoms": 0.25}, {"formula": "PdBi", "space_group": "P6_3/mmc", "share_of_atoms": 0.167, "formation_energy_eV_per_atom": -0.298, "structure_is_from": "the Materials Project"}], "energy_above_that_mixture_meV_per_atom": 68}, "structure": {"cell": {"a": 4.002, "c": 4.183}, "sites": [["Rh", "1a", 0, 0, 0], ["Pd", "2e", 0, 0.5, 0.5], ["Bi", "1c", 0.5, 0.5, 0]], "relaxed_in": "r²SCAN", "before_relaxation": {"source": "a calculated one from the Alexandria database", "space_group": "P4/mmm", "cell": {"a": 4.036, "c": 4.224}, "sites": [["Rh", "1a", 0, 0, 0], ["Pd", "2e", 0, 0.5, 0.5], ["Bi", "1c", 0.5, 0.5, 0]]}}, "notes_on_the_results": {"notes": ["No lower state came from starting with parallel or opposed spins."]}, "run_times": {"relaxation_and_ground_state": ["The learned potential PET-MAD, first guess at the structure, which DFT may not use (4 atoms): 12 s on 4 vCPUs (AMD EPYC).", "r²SCAN single point, 11 runs: from 5 s (4 atoms, 500 k-points, light settings) to 11 s (8 atoms, 250 k-points, spin-polarised, light settings) on 4 vCPUs, summing to 86 s.", "r²SCAN relaxation (4 atoms, 588 k-points, 5 steps): 11 s on 4 vCPUs (AMD EPYC).", "r²SCAN relaxation (4 atoms, 3,136 k-points, 4 steps): 11 s on 16 vCPUs (AMD EPYC).", "r²SCAN single point with band energies (4 atoms, 640 k-points, bands at 283 k-points): 11 s on 4 vCPUs (AMD EPYC).", "r²SCAN single point with density of states (4 atoms, 2,000 k-points): 17 s on 4 vCPUs (AMD EPYC).", "r²SCAN+SOC single point with density of states (4 atoms, 2,000 k-points): 16 s on 16 vCPUs (AMD EPYC).", "Together these used 16 vCPU-minutes."]}}